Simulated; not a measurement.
{"formula": "Sr3Ga4O9", "space_group": "P-1", "property": "orbital make-up of the electronic states", "method": {"name": "r²SCAN, with Löwdin's projections of the states", "program": "our DFT code", "known_error": "In our tests on 61 crystals, our DFT code and VASP agreed within 0.05 eV on a centre and 1 point on a share nine times in ten, but another choice of orbitals often changes a share by 10 to 60% of itself, and typically moves a centre by 0.1 eV, or by 0.3 for an early metal's d and 0.7 for a metal's p."}, "notes": ["Our DFT code projects the states on free atoms' orbitals, made orthogonal by Löwdin's method, and our own script averages over energy, so counts and shares are approximate.", "A shell's centre is the mean energy of the middle 80% of its filled states, over all its element's atoms, and its marks are the means around their 10% and 90% points. Its count includes its share of the bonds, so a formally empty shell has one too.", "What a shell has below the lowest energy that is counted, as in the 2s bands of N, O and F, is left out, so its count can be short.", "Energies are from the valence-band top, and states are counted down to −12 eV, or −17 for Ga 4s. A shell may have gaps between its marks, so its centre is a mean and needn't be a level. Weight in a distant band can pull a mark far out, and the centre too.", "The shares of the highest filled and the lowest empty state are means over any states that are degenerate with them. Those within 0.3 eV can differ, since a flatter band nearby can outweigh that state.", "The empty d shell of Sr is projected on for the shares, and not for the counts.", "The d shell of Sr is wide enough to take in part of the neighbours' states, so its weight in the filled states can be too high.", "The remaining notes are on the crystal's structure and ground state.", "The gap in r²SCAN is typically 20 to 30% too narrow, by our tests."], "caution": "Some of these results are doubtful; see the notes after them.", "structure": {"cell": {"a": 6.753, "b": 8.036, "c": 9.719, "alpha": 85.11, "beta": 72.59, "gamma": 74.34}, "sites": [["Sr", "2i", 0.0589, 0.0523, 0.1887], ["Sr", "2i", 0.1852, 0.5687, 0.1771], ["Sr", "2i", 0.3129, 0.2151, 0.4609], ["Ga", "2i", 0.2511, 0.7498, 0.4433], ["Ga", "2i", 0.3356, 0.5515, 0.7335], ["Ga", "2i", 0.3907, 0.1707, 0.8005], ["Ga", "2i", 0.4388, 0.8052, 0.9189], ["O", "2i", 0.0197, 0.8169, 0.3759], ["O", "2i", 0.2063, 0.3733, 0.7627], ["O", "2i", 0.2168, 0.7409, 0.6383], ["O", "2i", 0.2425, 0.0155, 0.8984], ["O", "2i", 0.2921, 0.2426, 0.2028], ["O", "2i", 0.3012, 0.6359, 0.9123], ["O", "2i", 0.377, 0.5223, 0.3711], ["O", "2i", 0.4106, 0.8009, 0.1142], ["O", "2i", 0.4366, 0.8975, 0.3849]], "relaxed_in": "r²SCAN", "starting_structure": "a calculated one from the Materials Project"}, "values": {"filled_shells": {"Ga 4s": {"electrons_per_atom": 0.5, "centre_eV": -4.99, "lower_mark_eV": -7.6, "upper_mark_eV": -3.4}, "Ga 4p": {"electrons_per_atom": 0.8, "centre_eV": -2.8, "lower_mark_eV": -5.0, "upper_mark_eV": -1.4}, "O 2p": {"electrons_per_atom": 5.1, "centre_eV": -1.59, "lower_mark_eV": -4.2, "upper_mark_eV": -0.3}}, "shares_within_0.3_eV_of_the_valence_band_top_percent": {"O 2p": 92, "Sr 4d": 4, "Ga 4p": 1, "the rest": 3}, "shares_within_0.3_eV_of_the_conduction_band_bottom_percent": {"Ga 4s": 17, "O 2p": 8, "Ga 4p": 2, "Sr 4d": 1, "the rest": 71}, "shares_of_the_highest_filled_state_percent": {"O 2p": 94, "Sr 4d": 3, "Ga 4p": 1, "the rest": 3}, "shares_of_the_lowest_empty_state_percent": {"Ga 4s": 17, "O 2p": 5, "Sr 4d": 1, "Ga 4p": 1, "the rest": 76}}, "ground_state": {"method": "r²SCAN", "program": "our DFT code", "energy_above_hull_meV_per_atom": 0, "magnetic_order": "none"}, "notes_on_the_results": {"notes": ["The rest of the states lies in shells that aren't named, such as most elements' outer s, or in no orbital, as between the atoms. At the conduction-band bottom it is so large that the named shells are a poor description. Most metals' empty p shells aren't projected on, so their neighbours' counts and shares take in part of that weight."]}, "run_times": {"this_property": ["Our DFT code, r²SCAN single point with density of states, 2 runs (32 atoms, 48 k-points, 378-point k-mesh for the density of states): 72 to 89 s each on 16 vCPUs (AMD EPYC).", "Of these, the runs added for the analysis of the shells used 24 vCPU-minutes.", "Of these, the runs added for the analysis of the band edges used 19 vCPU-minutes."]}}